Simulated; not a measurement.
{"formula": "Zr3RuB7", "space_group": "Cmcm", "property": "orbital make-up of the electronic states", "method": {"name": "r²SCAN, with Löwdin's projections of the states", "program": "our DFT code", "known_error": "In our tests on 61 crystals, our DFT code and VASP agreed within 0.05 eV on a centre and 1 point on a share nine times in ten, but another choice of orbitals often changes a share by 10 to 60% of itself, and typically moves a centre by 0.1 eV, or by 0.3 for an early metal's d and 0.7 for a metal's p."}, "notes": ["Our DFT code projects the states on free atoms' orbitals, made orthogonal by Löwdin's method, and our own script averages over energy, so counts and shares are approximate.", "A shell's centre is the mean energy of the middle 80% of its filled states, over all its element's atoms, and its marks are the means around their 10% and 90% points. Its count includes its share of the bonds, so a formally empty shell has one too.", "Energies are from the Fermi level, and states are counted down to −12 eV, or −17 for Zr 4d and B 2p. A shell may have gaps between its marks, so its centre is a mean and needn't be a level. Weight in a distant band can pull a mark far out, and the centre too.", "Densities of states are of both spins, and are converged to about 5%, except beside narrow peaks and in dips. Those at the Fermi level are averaged over about 0.1 eV, so beside a steep edge they take in its tail.", "The rest of the states lies in shells that aren't named, such as most elements' outer s, or in no orbital, as between the atoms. Most metals' empty p shells aren't projected on, so their neighbours' counts and shares take in part of that weight."], "structure": {"cell": {"a": 3.353, "b": 14.951, "c": 9.087}, "sites": [["Zr", "4c", 0, 0.2479, 0.25], ["Zr", "8f", 0, 0.1068, 0.5552], ["Ru", "4c", 0, 0.0502, 0.25], ["B", "4c", 0, 0.4423, 0.25], ["B", "8f", 0, 0.2734, 0.533], ["B", "8f", 0, 0.3665, 0.6507], ["B", "8f", 0, 0.4837, 0.5922]], "relaxed_in": "r²SCAN", "starting_structure": "a calculated one from the Alexandria database"}, "values": {"filled_shells": {"Zr 4d": {"electrons_per_atom": 2.9, "centre_eV": -3.41, "lower_mark_eV": -8.6, "upper_mark_eV": -0.6}, "Ru 4d": {"electrons_per_atom": 7.0, "centre_eV": -3.92, "lower_mark_eV": -7.8, "upper_mark_eV": -1.1}, "B 2p": {"electrons_per_atom": 2.5, "centre_eV": -5.0, "lower_mark_eV": -9.6, "upper_mark_eV": -2.2}}, "states_at_the_fermi_level_per_eV_per_atom": 0.31, "mean_states_per_eV_per_atom_in_ranges_from_the_fermi_level": {"−1.5 to 0 eV": 0.22, "−0.3 to 0 eV": 0.33, "0 to 0.3 eV": 0.24, "0 to 1.5 eV": 0.23}, "shares_at_the_fermi_level_percent": {"Zr 4d": 49, "Ru 4d": 26, "B 2p": 22, "the rest": 3}, "states_at_the_fermi_level_per_eV_per_atom_of_its_element": {"Zr 4d": 0.56, "Ru 4d": 0.88, "B 2p": 0.11}}, "ground_state": {"method": "r²SCAN", "program": "our DFT code", "energy_above_hull_meV_per_atom": 72, "magnetic_order": "none"}, "notes_on_the_results": {"notes": ["Within 1.5 eV of the Fermi level the density of states, per eV and atom and averaged over about 0.1 eV, is highest (0.35) at −0.10 eV. Within 1.5 eV of the Fermi level it is lowest (0.17) at −0.75 eV."]}, "run_times": {"this_property": ["Our DFT code, r²SCAN single point with density of states (22 atoms, 484 k-points, 3,200-point k-mesh for the density of states): 58 s on 16 vCPUs (AMD EPYC)."]}}